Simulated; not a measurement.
{"formula": "Ca3MoN4", "space_group": "Pmn2_1", "property": "spin–orbit splittings at the band edges", "method": {"name": "r²SCAN with spin–orbit coupling", "program": "dft", "known_error": "In our tests on 11 semiconductors with no atom heavier than tellurium, r²SCAN's split-off energies were typically 5% under the measured ones (in Carrier and Wei, arXiv:cond-mat/0403409), while its gaps are usually too narrow, and its spin splittings have had only one test against measurement (Sakano et al., arXiv:1205.3005)."}, "notes": ["The bands, and so the gap, were made self-consistent with spin–orbit coupling, with no atom moved.", "Coordinates of k are in the reciprocal axes of the conventional cell.", "The remaining notes are on the crystal's structure and ground state.", "The gap in r²SCAN is typically 20 to 30% too narrow, by our tests."], "values": {"r²SCAN_gap_without_the_coupling_eV": 3.0, "r²SCAN_gap_with_the_coupling_eV": 2.99, "valence_top_at": "near k = (0, 0.42, 0)", "conduction_bottom_at": "zone-boundary point k = (0, 0.5, 0)", "valence_spin_splitting_meV": 4, "valence_spin_splitting_coefficient_α_eV_Å": "under 0.05", "conduction_spin_splitting_meV": 0, "conduction_spin_splitting_coefficient_α_eV_Å": "under 0.05"}, "structure": {"cell": {"a": 7.644, "b": 6.61, "c": 5.173}, "sites": [["Ca", "2a", 0, 0.1512, 0], ["Ca", "4b", 0.2436, 0.3276, 0.5], ["Mo", "2a", 0, 0.8241, 0.4552], ["N", "2a", 0, 0.1041, 0.5291], ["N", "2a", 0, 0.8205, 0.1031], ["N", "4b", 0.2113, 0.6876, 0.5335]], "relaxed_in": "r²SCAN", "starting_structure": "a calculated one from the Open Quantum Materials Database"}, "ground_state": {"method": "r²SCAN", "program": "dft", "energy_above_hull_meV_per_atom": 0, "magnetic_order": "none"}, "notes_on_the_results": {"notes": ["Without the coupling, neither edge is a threefold level that lies clear of the other bands, so no split-off energy is given.", "Spins at the valence edge: the band's two branches lie 3.5 meV apart. The edge lies 0.079 Å⁻¹ from the zone-boundary point k = (0, 0.5, 0), where time reversal makes them meet, and 1.5 meV higher than the band there. Near that point they have no splitting that is linear in k, or one with a coefficient under 0.05 eV Å. The fit gives about 0.024, which is too small to be resolved here.", "Spins at the conduction edge: the band's two branches lie within 1 meV of each other. Near the zone-boundary point k = (0, 0.5, 0) they have no splitting that is linear in k, or one with a coefficient under 0.05 eV Å. The fit gives about 0.038, which is too small to be resolved here."]}, "run_times": {"this_property": ["r²SCAN+SOC single point with band energies (16 atoms, 54 k-points, with a search for the band edges over many further k-points): 66 s on 16 vCPUs (AMD EPYC)."]}}